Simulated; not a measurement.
{"formula": "BiCdO2I", "space_group": "P2_1/m", "property": "relaxed structure and formation energy", "method": {"name": "r²SCAN+rVV10", "program": "dft"}, "notes": ["The values with spin–orbit coupling rest on a further run, with no atom moved. All the others leave it out. In our tests on four compounds of Pb, formation energies lay 0.12 eV per atom below measured enthalpies on average without the coupling, and 0.03 below with it.", "The hull is built from a list of measured and predicted phases of these elements, in the same method. Most of those were relaxed by a learned potential and then loosely by DFT, which in a few left the potential's cell as it was.", "Without spin–orbit coupling, which lowers free atoms of Tl, Pb, Bi and Po, the cohesive energy is too high.", "A label such as O1 counts that element's sites, in the structure's order.", "Without spin–orbit coupling, a wide gap in r²SCAN+rVV10 of an oxide of Bi is typically within about 10% of the measured edge of absorption.", "With spin–orbit coupling a gap in r²SCAN+rVV10 is usually too narrow, so it needn't be nearer the real one than the gap without."], "values": {"formation_energy_eV_per_atom": -1.192, "energy_above_hull_meV_per_atom": 20, "cohesive_energy_eV_per_atom": 3.4, "band_gap_eV": 2.54, "gap_is_direct": false, "least_direct_gap_eV": 2.86, "density_g_per_cm3": 7.3, "volume_Å3_per_atom": 21.85, "magnetic_order": "none", "formation_energy_with_spin_orbit_eV_per_atom": -1.103, "band_gap_with_spin_orbit_eV": 2.32, "least_direct_gap_with_spin_orbit_eV": 2.49, "dimensions_of_bonding": 3, "is_polar": false, "nearest_neighbours_Å": {"Bi–O": 2.14, "Cd–O": 2.27, "Cd–I": 2.87}, "neighbours": {"Bi": "4 O (1 at 2.14, 1 at 2.22 and 2 at 2.28 Å), 3 I (2 at 3.48 and 1 at 3.53 Å) and 2 Cd at 3.52 Å", "Cd": "4 O (3 at 2.27 and 1 at 2.41 Å) and 1 I at 2.87 Å [distorted CdO₄I square pyramid]", "O1": "1 Bi at 2.14 Å and 3 Cd at 2.27 Å", "O2": "3 Bi (1 at 2.22 and 2 at 2.28 Å) and 1 Cd at 2.41 Å", "I": "1 Cd at 2.87 Å and 3 Bi (2 at 3.48 and 1 at 3.53 Å)"}, "shortest_distances_of_other_pairs_Å": {"Cd–Cd": 3.36, "Bi–Bi": 3.62}, "lowest_mixture_of_other_formulas": [{"formula": "Bi4O5I2", "space_group": "P2_1", "share_of_atoms": 0.55, "formation_energy_eV_per_atom": -1.25, "structure_is_from": "the Materials Project"}, {"formula": "CdO", "space_group": "Fm-3m", "share_of_atoms": 0.3, "formation_energy_eV_per_atom": -1.313, "structure_is_from": "the Materials Project"}, {"formula": "CdI2", "space_group": "P6_3mc", "share_of_atoms": 0.15, "formation_energy_eV_per_atom": -0.71, "structure_is_from": "the Materials Project"}], "energy_above_that_mixture_meV_per_atom": -4}, "measured": ["Measured on CdBiO2I (alloy, I4/mmm): band gap 2.52 eV (nanostructure, optical absorption edge)."], "structure": {"cell": {"a": 6.829, "b": 4.211, "c": 7.692, "beta": 98.95}, "sites": [["Bi", "2e", 0.1666, 0.25, 0.3989], ["Cd", "2e", 0.1344, 0.25, 0.8962], ["O", "2e", -0.0095, 0.25, 0.1426], ["O", "2e", 0.9625, 0.25, 0.5976], ["I", "2e", 0.5173, 0.25, 0.7877]], "relaxed_in": "r²SCAN+rVV10", "before_relaxation": {"source": "a calculated one from the Alexandria database", "space_group": "P2_1/m", "cell": {"a": 7.244, "b": 4.304, "c": 7.762, "beta": 92.12}, "sites": [["Bi", "2e", 0.165, 0.25, 0.3896], ["Cd", "2e", 0.117, 0.25, 0.8757], ["O", "2e", 0.0065, 0.25, 0.1462], ["O", "2e", 0.9545, 0.25, 0.5967], ["I", "2e", 0.4822, 0.25, 0.7646]]}}, "notes_on_the_results": {"notes": ["DFT reaches this structure both by itself and after a learned potential has taken the relaxation's first steps. No distortion of lower symmetry was looked for, except any that an order of spins or orbitals brings, so the crystal may be unstable against one.", "Through its 4 O and 3 I, Bi shares edges with 6 Bi and 3 Cd, and corners with 3 Cd. Through its 4 O and 1 I, Cd shares edges with 3 Bi and 2 Cd, and corners with 3 Bi and 2 Cd (Cd–O–Cd 136°).", "The strongest bonds, judged by their lengths, form layers, but the longer bonds between those, of which the shortest is Bi–I at 3.48 Å, add up to enough for the network to count as three-dimensional. They wouldn't if all were about 0.1 Å longer, so calling it three-dimensional says little about how firmly the layers hold.", "The formation energy is relative to rhombohedral Bi, hcp Cd, O₂ molecules and solid I₂.", "The crystal lies 20 meV per atom above another structure of this formula, one from our own calculations in space group C2/m. That structure has a formation energy of −1.212 eV per atom and 21.0 Å³ per atom, and is listed with 20 atoms in its primitive cell. On its own mesh of k-points, that structure's gap is 2.7 eV in r²SCAN+rVV10.", "No moments survive from a start with parallel spins.", "The band gap is indirect, from the zone-boundary point k = (0.5, 0, −0.5) to the zone-boundary point k = (0, 0, 0.5). The least direct gap lies at the zone-boundary point k = (0, 0, 0.5). Here k is in the reciprocal axes of the conventional cell."], "on_the_method": {"known_error": "On compounds with a large volume per atom in our tests, it missed measured formation enthalpies by 0.06 eV per atom and volumes by 1.7% on average. Its competing phases and elements may have used any of our builds. Put on one zero, their energies agreed within 0.13 meV per atom in nine of ten, but about one magnetic run in fifty ended in another state."}}, "run_times": {"relaxation_and_ground_state": ["The learned potential PET-MAD, first guess at the structure, which DFT may not use (10 atoms): 11 s on 4 vCPUs (AMD EPYC).", "r²SCAN+rVV10 single point, 3 runs (10 atoms): from 6 s (32 k-points) to 12 s (48 k-points, spin-polarised) on 4 vCPUs (AMD EPYC), summing to 29 s.", "r²SCAN+rVV10 relaxation, 2 runs (10 atoms): 10 s (48 k-points, 9 steps) and 19 s (180 k-points, 2 steps) on 16 vCPUs.", "r²SCAN+rVV10 relaxation, 2 runs (10 atoms): 9 s (32 k-points, 5 steps) and 15 s (24 k-points, 8 steps) on 4 vCPUs (AMD EPYC).", "r²SCAN+rVV10 single point with band energies (10 atoms, 48 k-points, bands at 115 k-points): 10 s on 16 vCPUs (Intel Xeon).", "r²SCAN+rVV10 single point with band energies, 3 runs (10 atoms, 48 k-points): from 7 s (bands at 15 k-points) to 27 s (bands at 47 k-points) on 4 vCPUs (AMD EPYC), summing to 45 s.", "r²SCAN+rVV10+SOC single point with band energies, 2 runs (10 atoms, 32 k-points): 18 s (bands at 14 k-points) and 19 s (with a search for the band edges over many further k-points) on 16 vCPUs (Intel Xeon).", "Together these used 28 vCPU-minutes."]}}